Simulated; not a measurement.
{"formula": "Li3PaNp2Te6", "space_group": "C2/m", "property": "orbital make-up of the electronic states", "method": {"name": "r²SCAN+rVV10, with Löwdin's projections of the states", "program": "our DFT code", "known_error": "In our tests on 61 crystals, our DFT code and VASP agreed within 0.05 eV on a centre and 1 point on a share nine times in ten, but another choice of orbitals often changes a share by 10 to 60% of itself, and typically moves a centre by 0.1 eV, or by 0.3 for an early metal's d and 0.7 for a metal's p."}, "notes": ["Our DFT code projects the states on free atoms' orbitals, made orthogonal by Löwdin's method, and our own script averages over energy, so counts and shares are approximate.", "A shell's centre is the mean energy of the middle 80% of its filled states, over all its element's atoms, and its marks are the means around their 10% and 90% points. Its count includes its share of the bonds, so a formally empty shell has one too.", "Energies are from the Fermi level, and states are counted down to −12 eV, or −17 for Pa 6d, Np 6d, Te 5s and Te 5p. A shell may have gaps between its marks, so its centre is a mean and needn't be a level. Weight in a distant band can pull a mark far out, and the centre too.", "In reality the 5f states of Pa and Np are much changed by spin–orbit coupling and by correlation, which are left out, so their figures are only a rough guide.", "Densities of states are of both spins, and are converged to about 5%, except beside narrow peaks and in dips. Those at the Fermi level are averaged over about 0.1 eV, so beside a steep edge they take in its tail.", "The rest of the states lies in shells that aren't named, such as most elements' outer s, or in no orbital, as between the atoms. Most metals' empty p shells aren't projected on, so their neighbours' counts and shares take in part of that weight.", "The d shells of Pa and Np are wide enough to take in part of the neighbours' states, so their weight in the filled states and at the Fermi level can be too high.", "These states are calculated without spin–orbit coupling, which would split Te 5p.", "The remaining notes are on the crystal's structure and ground state.", "Few compounds of Pa have been made, so a missing competing phase is likelier than usual.", "A partly filled 5f shell has several states in r²SCAN, and a calculation can end in one that is up to 0.1 eV per atom above the lowest, with another gap and another ranking of the magnetic orders. In our tests, r²SCAN's volumes for metals with moments on uranium, plutonium or americium ran from 6% too small to 15% too large.", "The ground state's moments on protactinium and neptunium are the spins alone, without the orbital moments that spin–orbit coupling brings. The real moments on protactinium and neptunium, and their order, may be quite different, and in many such metals they vanish.", "DFT can miss strong correlation in the 5f bands of protactinium and neptunium, so the real states at the Fermi level may be quite different.", "r²SCAN+rVV10 can give a metal moments that are too large, or that the real one lacks, and can choose the wrong order."], "caution": "The crystal's structure or ground state is in some doubt; see the notes after the results.", "structure": {"cell": {"a": 7.603, "b": 13.137, "c": 7.516, "beta": 109.51}, "sites": [["Li", "2a", 0, 0, 0], ["Li", "4g", 0, 0.3334, 0], ["Pa", "2d", 0, 0.5, 0.5], ["Np", "4h", 0, 0.1681, 0.5], ["Te", "4i", 0.2565, 0, 0.7611], ["Te", "8j", 0.2467, 0.1646, 0.2363]], "relaxed_in": "r²SCAN+rVV10", "starting_structure": "a calculated one from the Alexandria database"}, "values": {"filled_shells": {"Pa 6d": {"electrons_per_atom": 2.5, "centre_eV": null, "lower_mark_eV": null, "upper_mark_eV": -1.7}, "Pa 5f": {"electrons_per_atom": 1.9, "centre_eV": -0.94, "lower_mark_eV": -3.2, "upper_mark_eV": -0.1}, "Np 6d": {"electrons_per_atom": 2.1, "centre_eV": null, "lower_mark_eV": null, "upper_mark_eV": -1.4}, "Np 5f": {"electrons_per_atom": 4.2, "centre_eV": -1.55, "lower_mark_eV": -2.5, "upper_mark_eV": -1.2}, "Te 5s": {"electrons_per_atom": 1.7, "centre_eV": -11.73, "lower_mark_eV": -12.1, "upper_mark_eV": -10.6}, "Te 5p": {"electrons_per_atom": 4.6, "centre_eV": -3.38, "lower_mark_eV": -4.7, "upper_mark_eV": -2.3}}, "states_at_the_fermi_level_per_eV_per_atom": 0.46, "mean_states_per_eV_per_atom_in_ranges_from_the_fermi_level": {"−1.5 to 0 eV": 0.36, "−0.3 to 0 eV": 0.24, "0 to 0.3 eV": 0.58, "0 to 1.5 eV": 1.35}, "shares_at_the_fermi_level_percent": {"Pa 5f": 48, "Np 6d": 23, "Np 5f": 12, "Pa 6d": 8, "Te 5p": 6, "the rest": 4}, "states_at_the_fermi_level_per_eV_per_atom_of_its_element": {"Pa 6d": 0.45, "Pa 5f": 2.62, "Np 6d": 0.62, "Np 5f": 0.32, "Te 5s": 0.005, "Te 5p": 0.054}}, "ground_state": {"method": "r²SCAN+rVV10", "program": "our DFT code", "energy_above_hull_meV_per_atom": 30, "magnetic_order": "ferromagnetic", "kind_of_order_is_decided_in_this_method": false}, "notes_on_the_results": {"notes": ["Part of Pa 6d lies far down, among the s bands, which pull its lower mark down to −11.1 eV, and can pull its centre too, which comes out at −4.29 eV, so neither is given as a value.", "Part of Np 6d lies far down, among the s bands, which pull its lower mark down to −11.0 eV, and can pull its centre too, which comes out at −4.12 eV, so neither is given as a value.", "Within 1.5 eV of the Fermi level the density of states, per eV and atom and averaged over about 0.1 eV, is highest (2.60) at +1.35 eV. Unaveraged, it is under 0.002, as in a gap or a very light band, from about −0.97 to −0.57 eV.", "The remaining notes are on the crystal's structure and ground state.", "The magnetic order is undecided, since the lowest states are too close to rank with confidence."]}, "run_times": {"this_property": ["Our DFT code, r²SCAN+rVV10 single point with density of states (12 atoms, 180 k-points, 1,210-point k-mesh for the density of states, spin-polarised): 5.5 min on 16 vCPUs (Intel Xeon)."]}}